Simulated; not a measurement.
{"formula": "Ba5Bi2P", "space_group": "C2/c", "property": "magnetic ground state among collinear orders", "method": {"name": "r²SCAN+rVV10", "program": "dft", "known_error": "On metals with no moment on V to Ni or in an f shell in our tests, it told rightly whether a magnet has a net moment or is an antiferromagnet in 4 of 7, gave moments to 7 of 18 that have no magnetic order, and made weak magnets' moments several times too large. Its competing phases and elements may have used any of our builds. Put on one zero, their energies agreed within 0.13 meV per atom in nine of ten, but about one magnetic run in fifty ended in another state."}, "notes": ["The moments are spins alone, and a site's is that within a sphere whose radius is about 0.4 of its atom's shortest bond.", "A label such as Ba1 counts that element's sites, in the structure's order.", "The values with spin–orbit coupling rest on a further run, with no atom moved and the spins started along c. All the others leave it out.", "The polarisation is averaged over about 0.1 eV."], "caution": "Some of these results are doubtful; see the notes after them.", "values": {"magnetic_order": "ferromagnetic", "kind_of_order_is_decided_in_this_method": false, "net_moment_μB_per_formula_unit": 0.98, "magnetisation_T": 0.033, "site_moments_μB": {"Ba1": 0.08, "Ba2": 0.05}, "spin_polarisation_at_fermi_level_percent": 94, "with_spin_orbit": {"net_spin_moment_μB_per_formula_unit": 0.97}, "without_it_on_the_same_k_points": {"net_spin_moment_μB_per_formula_unit": 0.97}, "list_of_orders": [{"order": "parallel spins", "energy_meV_per_magnetic_atom": 0}, {"order": "no moments", "energy_meV_per_magnetic_atom": 44}]}, "structure": {"cell": {"a": 18.837, "b": 8.087, "c": 9.197, "beta": 93.84}, "sites": [["Ba", "4e", 0, 0.0796, 0.25], ["Ba", "8f", 0.0911, 0.3716, 0.9271], ["Ba", "8f", 0.2219, 0.0679, 0.307], ["Bi", "8f", 0.1026, 0.2121, 0.5676], ["P", "4c", 0.25, 0.25, 0]], "relaxed_in": "r²SCAN+rVV10", "starting_structure": "a calculated one from the Alexandria database"}, "ground_state": {"method": "r²SCAN+rVV10", "program": "dft", "energy_above_hull_meV_per_atom": 58}, "notes_on_the_results": {"notes": ["By their coarse meshes of k-points, the list's energies can be several meV off.", "One spin's valence bands overlap the other's conduction bands, or nearly do, so the crystal isn't a half-metal. For that and for its polarisation, the Fermi level is found with no smearing, since smearing would put it beyond both of those edges.", "The crystal lies 58 meV per atom above another structure of this formula, one built by analogy with a form of Ba₅Bi₂As, in space group Pnma.", "The magnetic order is undecided, since a rougher run with opposed spins, which are slight within the atomic spheres, ended near or below parallel spins and wasn't followed up. The values are for the lowest of the other states. DFT often gives a metal weak moments that the real one lacks, so this one's may not be real.", "No state is clearly lower than this one, of those found from six collinear starts. The list's distances and energies, per magnetic atom, are from rougher runs with fewer k-points, on the structure relaxed from parallel spins. With the two compared states relaxed and with the full k-points, the best other state lies 38 meV per magnetic atom higher. Most of the moment lies outside the spheres of the atoms that count as magnetic, so these energies aren't couplings between those atoms' spins. One rougher run, whose opposed spins are slight within the atomic spheres, ended 0.8 meV per magnetic atom below parallel spins, and isn't counted among the other states. So parallel spins may lead by less or not at all. The atoms that count as magnetic here are 3/5 of the Ba.", "The majority spin has a gap of 0.18 eV, with the Fermi level within 0.05 eV of its lower edge.", "The ground state's bands, in r²SCAN+rVV10, touch or overlap only slightly, and that functional can close a real gap."]}}